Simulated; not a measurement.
{"material": "amorphous SiO₂", "defect": "interstitial Ca", "method": "These results are calculated by density functional theory, in the hybrid HSE06 unless a key names another functional. The film is modelled by 6 periodic cells, with no surface, which were chosen from 12 for a low energy, a wide gap and few dangling bonds. First the learned potential PET-MAD-S 1.6 quenched them from the melt at about 80 K/ps, with springs to keep hot anions from pairing. r²SCAN then aged each by keeping whichever of over 100 local disturbances lowered it, and r²SCAN+rVV10 relaxed it to zero stress. Plain r²SCAN then relaxed its atoms once more. Each site is a random hollow of a cell. The film only relaxes about the defect, and isn't melted or annealed with it, so an impurity that was there during growth may be bonded otherwise. The search can move the defect by a bond or more, and to another place at each charge. Our plane-wave PAW DFT code relaxed each charge at fixed volume and spin, first in r²SCAN (500 eV) from distorted starts and from the neighbouring charges' structures, and then in HSE06 (450 eV) from the best of those, at the k-point (¼, ¼, ¼), with Γ too for the band edges. Spin–orbit coupling and zero-point motion are left out. Charged cells have Kumagai and Oba's correction, and vertical levels that of Gake et al., both in our own code, with the film's dielectric constants from perturbation theory in r²SCAN, at Γ in one to three of its cells. A carrier that is trapped away from the defect gets a point charge of its own, even in a neutral cell. Where such a neutral has one pair and no spin, the defect's point charge is shifted by the dipole of the ions' moves. With a distant carrier the correction is rough, and can be off by more than the error stated below.", "known_error": "In our tests, mostly on vacancies, H and main-group guests in oxides and nitrides, a site's thermodynamic level in HSE06 moved by 0.05 eV in VASP at the same structures (root mean square), by 0.2 in a cell four times as large, and by 0.2 with 60% more starts, which moved a mean of six sites by 0.1. Most hardly moved, and a few by 1 eV or more. Those starts moved HSE06's vertical levels by 0.4 eV, and formation energies in both HSE06 and r²SCAN by 0.2, apart from two sites in Si₃N₄. Where we compared them, HSE06's gaps of such cells lay from about 1.5 eV under measured ones (SiO₂ and AlN) to about 1 over (Nb₂O₅), so whether a level near an edge is in a real film's gap isn't settled.", "check_against_measurements": "In HSE06, eleven vertical levels in amorphous oxides were 0.9 eV from measured absorption, photoemission and detrapping energies (root mean square), which misses our bar of 0.6, though an absorption also has the attraction that these leave out. The error in a change was 1.2 eV, against 2.1 for predicting none. HSE06's thermodynamic levels in two silicate glasses failed against redox potentials in melts: under 80% of pairs were in order, and changes were worse than predicting none. A melt compensates each charge and these cells don't, and the errors follow the defect's charge, by about 1 eV for each unit.", "warnings": ["Some of these results are doubtful; see the notes after them."], "definitions": "A level is the Fermi level at which two relaxed charges are equal in energy, whatever barrier lies between them. A vertical level keeps the atoms of its first charge, and has no attraction between electron and hole. Each method's edges are its own highest filled and lowest empty levels of the same cell with nothing added. They can be tail states, and they and the film's own traps can lie on the miscoordinated atoms that a fast quench leaves. U is the level at which a charge gains an electron less that at which it loses one. It is given only at sites where every carrier is on or beside the defect, and the spin on the Ca changes in both steps with no bond between anions made or broken, so its mean needn't be the difference of the mean levels. A carrier counts as spread if under about half of it lies in a sphere of 15 atoms' volume. So small a cell can't hold a shallow, hydrogen-like state. A state with no unpaired electron is spin-restricted. Each method has its own state of each charge, which is the lowest that it found before any correction, except that one with a spread carrier has to be 0.7 eV lower to count, and one with a carrier trapped elsewhere 0.5 eV. Charges that weren't tried can be lower, as the film itself can trap further carriers. A bond is any contact within 0.45 Å of the covalent radii's sum that no third atom bridges at over 80°. But two cations, or two anions, that have two N or O neighbours in common count as bonded only if they share a filled orbital near the gap. Formation energies have the Fermi level at the method's own valence edge, and exchange atoms with fcc Ca. They leave out what the glass itself gained, where undoing the defect shows a gain. If the Ca held all the change, its formal valence would be the charge. An atom's spin or share is that in its Voronoi cell. Where a state lists contacts between the film's cations, two that have an N or O neighbour in common appear only if they share a filled orbital near the gap. A real bond can be missing from that list.", "charges_tried": ["+2", "+1", "0"], "site": "3 of 6", "place_angstrom": [7.87, 11.12, 0.26], "the_host_cells_atoms_by_number_of_bonds_in_r2scan": {"O": {"2": 72}, "Si": {"4": 36}}, "structure_before_relaxing_made_from_the_r2scan_host": {"lattice_angstrom": [[11.573, 0.278, -0.173], [0.278, 11.647, -0.398], [-0.173, -0.398, 12.012]], "positions_angstrom": {"O1": [11.55, 1.8, 0.83], "O2": [6.22, 11.76, 7.34], "O3": [9.06, 4.94, 7.55], "O4": [9.46, 1.67, 4.5], "O5": [2.82, 9.29, 10.07], "O6": [7.83, 0.16, 9.58], "O7": [5.97, 9.45, 3.18], "O8": [5.04, 8.09, 9.3], "O9": [9.36, 8.62, 0.98], "O10": [10.92, 0.62, 6.37], "O11": [7.13, 5.08, 9.16], "O12": [0.29, 8.32, 0.13], "O13": [6.18, 2.17, 6.28], "O14": [11.46, 4.52, 8.47], "O15": [6.84, 6.25, 6.73], "O16": [9.42, 6.23, 2.07], "O17": [9.95, 2.42, 8.13], "O18": [7.97, 3.73, 5.26], "O19": [4.25, 6.67, 6.3], "O20": [4.4, 7.66, 2.12], "O21": [3.64, 11.32, 11.55], "O22": [7.16, 9.54, 8.37], "O23": [1.06, 10.72, 11.32], "O24": [9.03, 8.34, 3.58], "O25": [0.81, 1.28, 8.5], "O26": [10.84, 4.31, 1.14], "O27": [2.21, 3.88, 9.85], "O28": [11.27, 8.5, 5.04], "O29": [9.69, 3.98, 3.41], "O30": [7.28, 8.12, 10.61], "O31": [9.84, 0.25, 11.17], "O32": [7.1, 7.46, 2.0], "O33": [9.38, 9.54, 9.69], "O34": [6.67, 11.41, 4.75], "O35": [1.03, 6.26, 1.43], "O36": [5.77, 2.05, 1.22], "O37": [2.91, 9.65, 0.79], "O38": [0.55, 5.64, 10.83], "O39": [10.62, 11.47, 8.32], "O40": [3.7, 2.53, 2.79], "O41": [3.81, 9.52, 7.5], "O42": [4.88, 0.26, 3.14], "O43": [10.87, 10.9, 0.81], "O44": [11.3, 9.16, 2.58], "O45": [2.97, 0.24, 9.46], "O46": [2.83, 4.79, 7.46], "O47": [3.2, 2.32, 7.94], "O48": [2.83, 7.27, -0.07], "O49": [8.33, 0.5, 6.56], "O50": [5.54, 6.06, 10.92], "O51": [5.14, 8.74, -0.09], "O52": [2.07, 9.24, 5.57], "O53": [10.55, 3.68, 5.95], "O54": [6.18, 2.53, 3.71], "O55": [4.28, 10.4, 4.9], "O56": [2.76, 7.27, 8.41], "O57": [4.34, 1.89, 10.96], "O58": [8.51, 7.28, 8.47], "O59": [1.81, 7.33, 3.75], "O60": [1.57, 6.69, 6.22], "O61": [5.64, 11.17, 9.85], "O62": [9.91, 10.68, 4.3], "O63": [0.06, 3.0, 11.02], "O64": [4.72, 4.18, 9.17], "O65": [2.75, 4.99, 2.92], "O66": [5.87, 7.0, 4.3], "O67": [11.7, 5.56, 3.37], "O68": [1.82, 3.33, 1.11], "O69": [5.49, 4.56, 5.28], "O70": [2.43, 0.01, 6.89], "O71": [6.23, 3.59, 11.29], "O72": [4.28, 4.17, 0.85], "Si73": [10.28, 3.91, 7.55], "Si74": [9.55, 11.15, 9.48], "Si75": [2.54, 10.13, 11.44], "Si76": [1.23, 6.99, 0.02], "Si77": [10.85, 9.31, 1.02], "Si78": [2.36, 0.97, 8.18], "Si79": [3.82, 8.29, 0.74], "Si80": [5.73, 7.65, 10.69], "Si81": [1.28, 7.89, 5.18], "Si82": [9.57, 0.42, 5.51], "Si83": [10.37, 9.19, 3.91], "Si84": [8.11, 8.6, 9.3], "Si85": [7.85, 5.89, 7.96], "Si86": [3.59, 8.6, 8.82], "Si87": [5.63, 6.13, 5.65], "Si88": [6.75, 11.07, 8.69], "Si89": [8.7, 7.67, 2.13], "Si90": [5.91, 4.7, 10.13], "Si91": [0.65, 4.19, 10.08], "Si92": [2.87, 6.34, 7.09], "Si93": [5.47, 10.8, 3.89], "Si94": [10.89, 1.11, 7.92], "Si95": [5.82, 7.87, 2.92], "Si96": [3.24, 10.19, 6.12], "Si97": [6.72, 0.65, 6.44], "Si98": [4.03, 0.35, 10.66], "Si99": [0.32, 3.05, 0.6], "Si100": [9.45, 3.27, 4.8], "Si101": [10.43, 5.05, 2.49], "Si102": [5.29, 3.13, 0.09], "Si103": [1.47, 5.98, 2.95], "Si104": [3.26, 3.78, 8.63], "Si105": [3.12, 3.77, 1.92], "Si106": [5.14, 1.8, 2.71], "Si107": [6.44, 3.27, 5.12], "Si108": [11.2, 0.36, 0.21], "Ca109": [7.87, 11.12, 0.26]}}, "gap_in_hse06_ev": 7.48, "gap_in_r2scan_ev": 6.37, "levels": [{"charges": "+2/+1", "above_valence_edge_in_hse06_ev": 5.49, "below_conduction_edge_in_hse06_ev": 1.99, "above_valence_edge_in_r2scan_ev": 4.52}, {"charges": "+1/0", "above_valence_edge_in_hse06_ev": 3.59, "below_conduction_edge_in_hse06_ev": 3.89, "above_valence_edge_in_r2scan_ev": 2.89, "notes_on_hse06": ["Here a carrier lies mainly on the film's atoms beyond the defect's first neighbours at charge 0, in a trap that the film has anyway or that the defect made."]}, {"charges": "+2/0", "above_valence_edge_in_hse06_ev": 4.54, "below_conduction_edge_in_hse06_ev": 2.94, "above_valence_edge_in_r2scan_ev": 3.7, "notes_on_hse06": ["Here a carrier lies mainly on the film's atoms beyond the defect's first neighbours at charge 0, in a trap that the film has anyway or that the defect made."]}], "vertical_levels": [{"from_charge": "+2", "to_charge": "+1", "above_valence_edge_in_hse06_ev": 6.1, "below_conduction_edge_in_hse06_ev": 1.38}, {"from_charge": "+1", "to_charge": "+2", "above_valence_edge_in_hse06_ev": 4.78, "below_conduction_edge_in_hse06_ev": 2.7}], "states_in_hse06": [{"charge": "+2", "unpaired_electrons": 0, "lowest_of_the_charges_tried_at_fermi_levels": "below 4.54 eV", "formation_energy_in_r2scan_ev": -8.17, "correction_included_in_hse06_ev": 2.05, "bonds_of_the_added_Ca": "O at 2.35, O at 2.37, O at 2.40, O at 2.68, O at 2.74, O at 2.77 Å", "other_minima": [{"uncorrected_energy_over_this_in_hse06_ev": 0.17, "unpaired_electrons": 0}], "unpaired_electrons_tried_in_either_method": [0], "starts": {"HSE06": 2, "r²SCAN": 11}, "largest_force_ev_per_angstrom": 0.04, "relaxed_positions_of_atoms_that_moved_over_0.15_angstrom": {"O7": [5.93, 9.52, 2.98], "O21": [3.78, 11.2, 11.51], "O30": [7.24, 8.27, 10.66], "O36": [5.69, 1.9, 1.19], "O61": [5.75, 11.27, 9.95], "Ca109": [5.92, 10.87, 0.59]}}, {"charge": "+1", "unpaired_electrons": 1, "carriers": "on or beside the defect", "formation_energy_in_r2scan_ev": -3.65, "correction_included_in_hse06_ev": 0.61, "bonds_of_the_added_Ca": "O at 2.46, O at 2.52, O at 2.59, O at 2.71, O at 2.80, O at 2.87 Å", "atoms_with_most_spin": [{"atom": "Ca109", "spin": 0.46}], "other_minima": [{"uncorrected_energy_over_this_in_hse06_ev": 0.07, "unpaired_electrons": 1}], "unpaired_electrons_tried_in_either_method": [1], "starts": {"HSE06": 2, "r²SCAN": 23}, "largest_force_ev_per_angstrom": 0.041, "relaxed_positions_of_atoms_that_moved_over_0.15_angstrom": {"O21": [3.78, 11.23, 11.52], "O61": [5.73, 11.3, 9.92], "Ca109": [6.2, 10.92, 0.58]}}, {"charge": "0", "unpaired_electrons": 0, "carriers": "some trapped elsewhere in the film", "lowest_of_the_charges_tried_at_fermi_levels": "above 4.54 eV", "formation_energy_in_r2scan_ev": -0.76, "correction_included_in_hse06_ev": 0.09, "bonds_of_the_added_Ca": "O at 2.07, O at 2.09, O at 2.61, O at 2.63 Å", "shortest_new_or_shortened_unbridged_contacts_between_the_films_cations": ["Si74–Si108 at 2.29 Å"], "trapped_pairs": [{"what": "a pair of electrons", "mainly_on": [{"atom": "Si74", "share": 0.22, "from_the_added_atom_angstrom": 3.8, "bonds": "O at 1.60, O at 1.65, O at 1.67, Si at 2.29 Å"}, {"atom": "Si108", "share": 0.2, "from_the_added_atom_angstrom": 3.9, "bonds": "O at 1.59, O at 1.62, O at 1.65, Si at 2.29 Å"}, {"atom": "O43", "share": 0.13, "from_the_added_atom_angstrom": 3.4, "bonds": "Si at 1.64, Si at 1.65 Å"}, {"atom": "O39", "share": 0.11, "from_the_added_atom_angstrom": 5.1, "bonds": "Si at 1.60, Si at 1.62 Å"}]}], "other_minima": [{"uncorrected_energy_over_this_in_hse06_ev": 0.63, "unpaired_electrons": 0}, {"uncorrected_energy_over_this_in_hse06_ev": 2.92, "unpaired_electrons": 0, "carriers": "on or beside the defect"}], "unpaired_electrons_tried_in_either_method": [0, 2], "starts": {"HSE06": 3, "r²SCAN": 44}, "largest_force_ev_per_angstrom": 0.042, "relaxed_positions_of_atoms_that_moved_over_0.15_angstrom": {"O1": [10.95, 1.82, 0.31], "O2": [6.88, 12.32, 7.92], "O4": [9.7, 1.61, 4.42], "O5": [2.35, 9.27, 10.22], "O6": [8.2, -0.03, 10.42], "O7": [6.03, 9.44, 3.57], "O8": [4.76, 8.95, 9.38], "O10": [11.04, 0.56, 6.44], "O11": [7.16, 4.94, 9.04], "O15": [6.94, 6.17, 6.65], "O17": [10.22, 2.43, 8.16], "O18": [7.92, 3.47, 5.2], "O19": [4.35, 6.62, 6.43], "O20": [4.44, 7.8, 2.22], "O21": [3.61, 11.39, 11.26], "O22": [7.45, 9.84, 8.41], "O23": [1.16, 10.86, 11.89], "O25": [0.98, 0.92, 8.67], "O29": [9.56, 3.93, 3.35], "O30": [7.18, 8.36, 10.45], "O31": [5.43, 0.05, 13.96], "O33": [9.63, 9.31, 9.68], "O34": [6.68, 11.1, 5.51], "O36": [6.62, 2.8, 0.54], "O37": [3.23, 9.77, 0.82], "O40": [3.52, 2.05, 2.77], "O41": [2.8, 9.52, 7.62], "O42": [4.47, 0.16, 4.28], "O43": [10.53, 10.91, 0.64], "O44": [11.25, 9.33, 2.55], "O45": [3.53, 0.28, 9.12], "O46": [2.6, 4.89, 7.32], "O47": [2.97, 2.4, 7.71], "O48": [2.82, 7.35, 0.07], "O49": [8.48, 0.74, 6.51], "O50": [5.35, 6.53, 9.73], "O51": [5.23, 8.43, -0.15], "O52": [1.96, 9.39, 5.11], "O54": [5.93, 2.35, 3.75], "O55": [4.46, 9.8, 5.59], "O56": [2.92, 7.17, 8.63], "O57": [4.4, 2.04, 10.87], "O59": [1.83, 7.06, 3.76], "O60": [1.72, 7.07, 6.35], "O61": [5.98, 11.42, 10.19], "O63": [0.11, 3.14, 10.96], "O64": [4.7, 4.18, 8.68], "O65": [2.53, 4.57, 2.93], "O67": [11.57, 5.49, 3.32], "O68": [1.62, 2.88, 1.15], "O70": [2.48, 0.05, 6.68], "O71": [5.55, 4.4, 11.16], "O72": [4.12, 3.87, 0.97], "Si74": [9.97, 10.92, 9.76], "Si78": [2.49, 0.91, 8.05], "Si80": [5.61, 7.97, 10.37], "Si86": [3.2, 8.73, 8.96], "Si88": [7.16, 11.28, 9.09], "Si90": [5.68, 4.97, 9.69], "Si91": [0.73, 4.31, 10.03], "Si93": [5.47, 10.56, 4.59], "Si94": [11.03, 1.04, 7.98], "Si95": [5.83, 7.92, 3.07], "Si96": [2.98, 10.1, 6.13], "Si97": [6.88, 0.74, 6.73], "Si98": [4.22, 0.5, 10.56], "Si99": [0.16, 2.98, 0.47], "Si102": [5.32, 3.44, -0.05], "Si103": [1.41, 5.74, 2.92], "Si104": [3.15, 3.83, 8.4], "Si105": [2.97, 3.33, 1.96], "Si106": [4.9, 1.23, 3.11], "Si107": [6.34, 3.11, 5.1], "Si108": [11.08, 0.24, 0.0], "Ca109": [7.54, 12.48, 0.32]}}], "notes_on_the_results": {"warnings": ["HSE06 often shares a hole between two O in silica, as at five of our six sites of Al there, where spin resonance finds it on one."]}}